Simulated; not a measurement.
{"formula": "Na3TlY2O6", "space_group": "C2/m", "property": "electric field gradients and quadrupole couplings", "method": {"name": "r²SCAN", "program": "dft", "known_error": "In our tests on 74 crystals, 83 quadrupole couplings of various elements lay typically 10% from the measured ones, and within 25% four times in five, though small ones can be far off."}, "notes": ["The gradients are for atoms at rest. Vzz is the tensor's principal value of largest size. A coupling is the size of eQVzz/h, for the isotope's tabulated quadrupole moment Q (Stone, IAEA, INDC(NDS)-0833, 2021). A site's number counts its element's sites in the structure's order.", "Spin–orbit coupling is left out, which can move the gradients at and beside Tl. In our tests it moved some heavy elements' by next to nothing, and Bi's in Bi₂Se₃ by over half.", "We haven't compared a gradient at Tl with measurement, so the known error doesn't cover it.", "The remaining notes are on the crystal's structure and ground state.", "The gap in r²SCAN is typically 20 to 30% too narrow, by our tests."], "structure": {"cell": {"a": 5.854, "b": 10.132, "c": 5.867, "beta": 109.41}, "sites": [["Na", "2a", 0, 0, 0], ["Na", "4g", 0, 0.3383, 0], ["Tl", "2d", 0, 0.5, 0.5], ["Y", "4h", 0, 0.1669, 0.5], ["O", "4i", 0.2337, 0, 0.7204], ["O", "8j", 0.2428, 0.3305, 0.7198]], "relaxed_in": "r²SCAN", "starting_structure": "a calculated one from the Alexandria database"}, "values": {"sites": {"Na1": {"Vzz_1e21_V_per_m2": -0.171, "asymmetry": 0.55, "Vzz_axis": "at 52° to its shortest bond (to O)", "isotope": "23Na", "quadrupole_coupling_size_MHz": 0.43, "highest_NQR_line_MHz": 0.226}, "Na2": {"Vzz_1e21_V_per_m2": -0.172, "asymmetry": 0.49, "Vzz_axis": "at 50° to its shortest bond (to O)", "isotope": "23Na", "quadrupole_coupling_size_MHz": 0.433, "highest_NQR_line_MHz": 0.225}, "Tl": {"Vzz_1e21_V_per_m2": 9.18, "asymmetry": 0.08}, "Y": {"Vzz_1e21_V_per_m2": 4.78, "asymmetry": 0.0}, "O1": {"Vzz_1e21_V_per_m2": 5.89, "asymmetry": 0.06, "isotope": "17O", "quadrupole_coupling_size_MHz": 3.64, "highest_NQR_line_MHz": 1.09}, "O2": {"Vzz_1e21_V_per_m2": 6.07, "asymmetry": 0.06, "isotope": "17O", "quadrupole_coupling_size_MHz": 3.76, "highest_NQR_line_MHz": 1.13}}}, "ground_state": {"method": "r²SCAN", "program": "dft", "energy_above_hull_meV_per_atom": 26, "magnetic_order": "none"}, "run_times": {"this_property": ["r²SCAN single point with electric field gradients (12 atoms, 252 k-points): 23 s on 4 vCPUs (Intel Xeon)."]}}